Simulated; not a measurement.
{"formula": "AgCd2WO6", "space_group": "C2/m", "property": "effective masses", "method": {"name": "r²SCAN without spin–orbit coupling or phonons, as the bare bands' conductivity masses, averaged over each edge's carriers at 300 K", "program": "The DFT code and BoltzTraP2 26.3.1"}, "notes": ["A carrier's mass is the harmonic mean over directions.", "The distance to the next band is the least at one k-point, among the states within 0.1 eV of the edge.", "The masses are averaged over magnetic domains.", "The moments are held in their order, which a real crystal may have lost at 300 K. Another order, even of nearly the same energy, can halve or double a heavy mass.", "The remaining notes are on the crystal's structure and ground state.", "r²SCAN can choose the wrong magnetic order, or give one to a crystal that really has none."], "caution": "Some of these results are doubtful; see the notes after them.", "values": {"electron_mass_mₑ": 3.9, "electron_masses_by_direction_mₑ": {"along b": 2.7, "at 3° from c": 3.1, "at 3° from the normal to the bc plane": 14}, "electron_density_of_states_mass_mₑ": 5.4, "effective_density_of_conduction_states_at_300_K_per_cm3": 3.1e+20, "distance_to_the_next_conduction_band_of_its_spin_eV": 1.54, "hole_mass_mₑ": 8.6, "hole_masses_by_direction_mₑ": {"along b": 6.1, "at 11° from the normal to the ab plane": 7.9, "at 11° from a": 17}, "hole_density_of_states_mass_mₑ": 7.8, "effective_density_of_valence_states_at_300_K_per_cm3": 5.5e+20, "distance_to_the_next_valence_band_of_its_spin_eV": 0.68}, "structure": {"cell": {"a": 10.269, "b": 5.517, "c": 5.205, "beta": 117.7}, "sites": [["Ag", "2a", 0, 0, 0], ["Cd", "4i", 0.2403, 0, 0.7015], ["W", "2d", 0, 0.5, 0.5], ["O", "4i", 0.3223, 0, 0.1571], ["O", "8j", 0.084, 0.2537, 0.3509]], "relaxed_in": "r²SCAN", "starting_structure": "a calculated one from the Alexandria database"}, "ground_state": {"method": "r²SCAN", "program": "dft", "energy_above_hull_meV_per_atom": 82, "magnetic_order": "antiferromagnetic"}, "notes_on_the_results": {"notes": ["The gap of these bands, 0.65 eV, is well under HSE06's, 1.87, so their edges may be other states than the real ones, or have other shapes.", "The magnetic cell is twice as large as the crystal's primitive cell. That folds the bands, so the next band can be the same one, brought from another wavevector.", "The remaining notes are on the crystal's structure and ground state.", "Without a U, the gap in r²SCAN of a compound with moments on an open d shell can be several times too narrow."], "on_the_method": {"known_error": "We have no test on magnets or on bands as narrow as its electrons' and holes', whose masses depend strongly on the functional, and whose real carriers often hop as small polarons."}}, "run_times": {"this_property": ["r²SCAN single point with band energies, 6 runs (20 atoms, 168 k-points, spin-polarised): from 43 s (bands at 1 k-point) to 3.9 min (bands at 287 k-points) on 16 vCPUs (Intel Xeon), summing to 9.8 min.", "BoltzTraP2, band interpolation and Boltzmann transport (20 atoms, 4 bands, 401 irreducible k-points): 8 s on 4 vCPUs (Intel Xeon).", "Together these used 2.6 vCPU-hours."]}}